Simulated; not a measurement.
{"formula": "LaGaO3", "space_group": "Pnma", "property": "point defect", "of": {"defect": "La on Ga's site"}, "method": {"name": "HSE06 supercell at one k-point, with the atoms held where r²SCAN left them after a search in PBEsol, and corrected for its size", "program": "VASP 6.6.1, with our DFT code for the band gap and the permittivities, and pydefect 0.10.1 for the correction", "known_error": "This sort of defect wasn't checked systematically, but donors' levels deeper than 0.1 eV were 0.3 eV from measured ones on average, and anion vacancies' 0.5 eV; it binds localised holes less deeply than our study in r²SCAN, by up to 2 eV in the widest gaps."}, "notes": ["Charges from +2 to −2 were calculated, in a supercell of 80 atoms whose images lie 11.0 Å apart. There, at one mean-value k-point, away from Γ, VASP relaxed 15 defect structures with PBEsol, and then, with r²SCAN, the best at each charge that the defect held. A relaxation stops, often at its first step in the second functional, once it is predicted to gain under 4 meV more in the first or 8 meV in the second, and that gain is counted. One that runs out of steps may have up to 50 meV left. The size correction (after Kumagai and Oba) uses a static permittivity of 25 to 31 by axis.", "Where La has a partly filled d or f shell, its levels are less sure, since its structures and spins are r²SCAN's, and a hybrid too can misplace such a shell.", "An electron that might trap itself beside it wasn't sought. Only the nearest neighbours are listed, so longer bonds may be left out.", "The remaining notes are on the crystal's structure and ground state.", "The gap in r²SCAN is typically 20 to 30% too narrow, by our tests."], "caution": "Some of these results are doubtful; see the notes after them.", "values": {"host_band_gap_eV": 5.42, "stable_charges": [1, 0], "transition_levels": [{"charges": "+1/0", "above_valence_band_eV": 0.61, "below_conduction_band_eV": 4.81}]}, "structure": {"cell": {"a": 5.501, "b": 7.782, "c": 5.523}, "sites": [["La", "4c", 0.0203, 0.25, 0.4947], ["Ga", "4a", 0, 0, 0], ["O", "4c", -0.0086, 0.25, 0.9307], ["O", "8d", 0.2262, 0.5371, 0.7267]], "relaxed_in": "r²SCAN", "starting_structure": "a measured one from the Crystallography Open Database"}, "ground_state": {"method": "r²SCAN", "program": "our DFT code", "energy_above_hull_meV_per_atom": 0, "magnetic_order": "none"}, "notes_on_the_results": {"notes": ["VASP then ran HSE06 on three of the defect's structures and on the perfect cell, with the atoms held. Those are the states that were stable in r²SCAN or might become so, and the hybrid hasn't tested any other charge. The valence-band top is the perfect cell's highest level, moved by r²SCAN's step from its k-point to the true top, and the gap of 5.4 eV is HSE06's by our DFT code.", "As the Fermi level rises through the gap, the defect's charge goes from +1 to 0. (+1/0) lies 0.61 eV above the valence-band top and 4.81 eV below the conduction-band bottom. No negative state was found to be stable in the gap.", "Counting from the valence-band top, the study from r²SCAN's energies, in the same gap, has (+1/0) at 0.95 eV. That study's energy at a charge of +1 isn't plain r²SCAN's, whose self-interaction tends to spread a carrier. The trapped hole's energy is taken from its orbital, as calculated in the same structure without that carrier.", "At a charge of 0, it has 6 O at 2.25 Å, where Ga had 6 O at 1.98 Å. At a charge of +1, with one unpaired electron and 84% of the atoms' spin on two O, it has 6 O at 2.22 to 2.29 Å, where Ga had 6 O at 1.98 Å.", "At a charge of +2, HSE06 leaves a force of 0.8 eV/Å, net of any in the perfect cell, on an atom of a localised state that misses being stable by 0.06 eV, so that state might gain up to some tenths of an eV by relaxing. With self-interaction taken out, the study in r²SCAN traps a hole 0.95 eV from the valence-band top, at a charge of +1. Methods can differ by half an eV or more on such a carrier, even on one structure.", "HSE06 often makes so wide a gap too narrow, by a few tenths of an eV or, in the widest, by over 2 eV, so levels may lie further from one edge or both than is given, and one just inside the true gap may be missed."]}, "run_times": {"this_property": ["Our DFT code, r²SCAN single point (20 atoms, 36 k-points): 8 s on 4 vCPUs (AMD EPYC).", "Our DFT code, HSE06 single point with band energies (20 atoms, 24 k-points, bands at 4 k-points): 86 s on 16 vCPUs (AMD EPYC).", "Our DFT code, r²SCAN single point with band energies (20 atoms, 72 k-points, bands at 4 k-points): 15 s on 4 vCPUs (AMD EPYC).", "Our DFT code, r²SCAN DFPT Γ-point phonons, permittivity and Born charges with their ground state (20 atoms, 36 k-points, further k-points of its own for the field's response): 46 s on 16 vCPUs (AMD EPYC).", "pydefect, finite-size charge corrections, 21 runs: 2 to 3 s each on 4 vCPUs, summing to 47 s.", "Its runs, timed or not, include those on the perfect crystal, and the semilocal search for the defect's structures."]}}